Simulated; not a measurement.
{"title": "Solution and diffusion of F in amorphous Ru₇₀Ta₃₀", "host": "amorphous Ru₇₀Ta₃₀", "guest": "F", "method": "Plane-wave PAW DFT in VASP 6.6.1, as means over periodic cells of 100 to 120 atoms that learned potentials quenched. The learned potential PET-MAD-S 1.6 mapped the guest's sites and hops. r²SCAN chose among them, and relaxed the lowest site and the highest saddle. PBEsol and RPBE are single points on those structures, scaled to their own volumes of the host, and may themselves prefer others. The searches, relaxations and vibrations used 400 eV, the k-point (¼, ¼, ¼), Gaussian smearing of 0.15 eV and, for most elements, cheaper PAW files. The final single points used 500 eV, a shifted 2×2×2 mesh and smearing of 0.1 eV, extrapolated to none, with the files F_GW_new, Ru_pv, Ta_pv. Atoms were moved without spin. r²SCAN's final run was repeated from starting moments for the glass alone, and for another structure if that or a rough test of its own gained over 0.01 eV. The lower counts, and the other methods have no spin. r²SCAN favours moments, so a few μB in a cell needn't mean that the real glass is magnetic. The potential's own forces on the glass alone were subtracted from it, and we added weak springs against the glass's rearrangements, which it puts too low. Sites and tops were ranked by DFT's single points, less the potential's estimate of their further relaxation, and it also chose the steps of DFT's relaxations. The highest saddle was converged on DFT's forces, has a negative curvature along its mode, and was relaxed to both sides. The energies of the other sites and tops are r²SCAN's single points at structures that the potential relaxed, and so are too high, and can lie over the converged saddle. The chain's neighbours and jumps are all the potential's, and its sample of places is spread evenly over the potential's ranking.", "lab_check": "This sort of case hasn't been checked against measurements. For H in metallic glasses, the same calculation mostly gave barriers that were too high, by 30 to 80%, and too low a D.", "known_errors": "Six cells with H, O or F were repeated in r²SCAN in four ways: on a 3×3×3 mesh, at 600 eV with more exact PAW files, relaxed on the final settings, and in a second program (our DFT code). The activation energy of diffusion moved by at most 0.08 eV or 6%, and the solution energy by at most 0.03 eV or 14% for H, and 0.11 eV or 3% for O and F. The search can err by more. A harder map, from another seed, changed neither energy in three cells with H. In six with O or F it left the solution energy alone, and changed the activation energy by −7 to +3%, or once by −13% through a fall of the glass's own. In three with Cl it moved the solution energy by −0.9 to +0.2 eV (up to 70%), and the activation energy by −8 to +39%. Relaxing four more sites in DFT gave a lower total energy in 2 of 12 cells with O or F, by 8 and 24% of the activation energy, perhaps through falls of the glass's own. No other guest had these tests. They came before a further search, with the guest in each host atom's place, which a cell names if it had it. Between the cells of one glass, the activation energy of diffusion has a standard deviation of about 15%. The solution energy's is 0.06 eV for H in alloys and 0.2 eV in nitrides and carbides (of a typical 0.4 eV), 0.2 to 0.3 eV for N, O and F (about 10%), 0.3 to 0.4 eV for B, C and Cl (35 to 50%), and 0.2, 0.45 and 0.7 eV for He, S and Ar (about 20%). Br's is 0.7 eV, as large as its typical value. A smaller difference between two hosts may be chance.", "the_host": {"cells": "3 periodic cells with no surface, chosen from four or five for a low energy and no strong Bragg peak, though so small a cell can be partly ordered or demixed. Learned potentials quenched them from the melt (NEP89, under 1 GPa, at about 100 K/ps; PET-MAD-S 1.6 at about 60 K/ps). The learned PET-MAD-S 1.6 annealed each briefly and kept whichever of 460 or more local disturbances, swaps of unlike atoms among them, lowered it, and r²SCAN relaxed it to about zero stress, in our DFT code, which also gave its density and modulus. Such a glass can still settle further, and a deposited film can be more porous, less pure or crystalline.", "atoms_in_a_cell": {"Ru": 70, "Ta": 30}, "density_g_cm3": 13.65, "rough_bulk_modulus_GPa": 280.0}, "definitions": "The guest is one added, neutral atom in a cell of fixed size. No atom is taken out, so a slow reaction with the film could end lower. Its solution energy is that of the lowest site found, over the glass and one atom's share of F₂ gas, in the same method. The activation energy of permeation is that of the highest saddle on the lowest chain of hops found that repeats without end, in whichever direction is easiest, from the same zero, and can be negative. That of diffusion is the difference of the two. Both are for a dilute guest that has found the lowest site, with no pores, surfaces or other guests, and none of the three includes vibrations. A chain restores the glass once in each period, so any easier way that leaves it changed, as by trading places with its atoms, is missed. Sites at which the potential shows that the glass has had a fall of its own aren't used. Where DFT still finds that the glass's moves at the site or the saddle lower it without the guest, that energy counts from the lower glass. The guest's own damage can hide such a fall, and none is taken out of the total energies of the chain and the other places. Vibrations are the guest's own, harmonic, with the host held, and at the saddle the two highest count. All three can be real there, since the unstable mode also moves the host. A zero-point term is to be added to its energy. D can be off by several orders of magnitude, and by most when cold. It's the chain's mean squared jump times the quantum harmonic rate from the lowest site over the highest saddle, with no tunnelling, no other sites filled and no other saddles. Its mean over the cells is geometric. A partial volume comes from the rise in pressure and the host's rough bulk modulus, and so does the estimated change at a relaxed volume, which isn't included in any value. Neighbours are at most 15% farther than the nearest atom, or 28% once each distance is divided by the sum of the two covalent radii. atoms_near gives the x, y and z from the guest, in Å, of the atoms within 3.4 Å. Charges are Bader's.", "means_over_the_cells": {"solution_energy_eV": {"r²SCAN": -1.98, "PBEsol": -1.66, "RPBE": -1.33}, "activation_energy_of_permeation_eV": {"PBEsol": 0.33, "RPBE": 0.52}, "activation_energy_of_diffusion_eV": {"r²SCAN": 2.02, "PBEsol": 1.99, "RPBE": 1.85}, "zero-point_terms_eV": {"r²SCAN": {"solution_energy": 0.02, "activation_energy_of_permeation": 0.01, "activation_energy_of_diffusion": -0.01}}, "log10_of_D_in_m²_per_s": {"25 °C": {"r²SCAN": -40.9, "PBEsol": -40.4, "RPBE": -38.1, "spread": 2.8}, "100 °C": {"r²SCAN": -34.0, "PBEsol": -33.6, "RPBE": -31.8, "spread": 2.2}, "400 °C": {"r²SCAN": -21.9, "PBEsol": -21.7, "RPBE": -20.6, "spread": 1.2}}, "log10_of_the_ideal_gas's_pressure_in_bar_that_half_fills_the_lowest_site": {"25 °C": {"r²SCAN": -57.8, "PBEsol": -47.2, "RPBE": -36.1, "spread": 21.7}, "100 °C": {"r²SCAN": -44.5, "PBEsol": -36.0, "RPBE": -27.2, "spread": 17.3}, "400 °C": {"r²SCAN": -21.0, "PBEsol": -16.3, "RPBE": -11.4, "spread": 9.6}}}, "methods_agree_on_the_sign_of": {"solution_energy": true, "activation_energy_of_permeation": true}, "methods'_spread_as_a_%_of_the_activation_energy_of_diffusion": 8, "by_cell": {"cell 1": {"search": "On the potential, 220 starts, 100 shakes of the lower sites and 434 rough paths gave sites at 97 places over 1 Å apart, and 71 saddles. No saddles were found to join 18 of the paths that were refined, which count by their highest points. In its further search for the lowest site, 500 starts had the guest in a host atom's place, and that atom in a hole beside it.", "solution_energy_eV": {"r²SCAN": -1.64, "PBEsol": -1.27, "RPBE": -1.01}, "activation_energy_of_permeation_eV": {"PBEsol": 0.74, "RPBE": 0.9}, "activation_energy_of_diffusion_eV": {"r²SCAN": 2.11, "PBEsol": 2.01, "RPBE": 1.91}, "r²SCAN": {"lowest_site": {"neighbours_Å": "Ta 2.16, Ta 2.20, Ta 2.24, Ru 2.29", "charge_e": -0.82, "cell's_moment_μB": {"with_the_guest": 0.0, "glass_alone": 0.0}, "wavenumbers_per_cm": "244, 286, 362", "partial_volume_Å³": 8.4, "estimated_change_at_a_relaxed_volume_eV": -0.1, "host's_largest_move_Å": "Ru 3.19", "without_the_guest": "the glass relaxes to another state, at -0.03 eV on the searches' settings", "atoms_near": "Ta 1.01 -0.91 -1.68; Ta -0.76 -1.37 1.54; Ta -1.13 1.68 -0.96; Ru 0.80 0.99 1.90; Ru -2.00 -1.21 -1.21; Ru 1.97 1.99 -0.21; Ru 2.89 -0.43 0.70; Ru -2.03 1.12 1.97; Ru -0.29 -3.10 -0.53; Ru 1.19 1.40 -2.65"}, "highest_saddle": {"neighbours_Å": "Ta 2.04, Ta 2.06, Ru 2.24", "charge_e": -0.82, "cell's_moment_μB": {"with_the_guest": 0.0, "glass_alone": 0.0}, "wavenumbers_per_cm": "89i, 223, 544", "partial_volume_Å³": 11.6, "estimated_change_at_a_relaxed_volume_eV": -0.17, "host's_largest_move_Å": "Ta 0.54", "without_the_guest": "the glass relaxes back", "atoms_near": "Ta 1.21 -1.64 -0.14; Ta -0.25 2.05 -0.02; Ru -1.41 -0.52 -1.67; Ru -0.42 0.07 2.39; Ru 2.21 1.44 0.87; Ta -2.17 -1.36 1.20; Ta 1.71 0.37 -2.32; Ru -2.76 1.06 0.52; Ru -0.83 -2.96 -0.59; Ru 0.03 2.19 -2.55"}, "total_energies_over_the_lowest_site's_on_the_searches'_settings_eV": {"an_even_sample_of_the_places": [["2 Ru, 3 Ta", 0.85], ["1 Ru, 3 Ta", 1.3], ["3 Ru, 2 Ta", 1.64], ["2 Ru, 2 Ta", 1.77], ["2 Ru, 2 Ta", 1.89], ["2 Ru, 2 Ta", 2.0], ["2 Ru, 2 Ta", 2.09], ["4 Ru, 1 Ta", 2.43], ["3 Ru, 2 Ta", 2.07], ["3 Ru, 1 Ta", 2.9]], "one_period_of_the_chain": [{"from": "2 Ru, 3 Ta", "site_eV": 1.86, "jump_Å": 1.8, "through": "1 Ru, 2 Ta", "converged_saddle_eV": 2.15}, {"from": "1 Ru, 3 Ta", "site_eV": 1.33, "jump_Å": 2.4, "through": "2 Ru, 2 Ta", "top_eV": 2.09}, {"from": "2 Ru, 2 Ta", "site_eV": 1.11, "jump_Å": 2.7, "through": "2 Ru, 2 Ta", "top_eV": 2.15}, {"from": "2 Ru, 2 Ta", "site_eV": 2.08, "jump_Å": 1.5, "through": "1 Ru, 2 Ta", "top_eV": 2.07}, {"from": "2 Ru, 2 Ta", "site_eV": 1.89, "jump_Å": 0.8, "through": "2 Ru, 2 Ta", "top_eV": 2.08}, {"from": "2 Ru, 2 Ta", "site_eV": 2.09, "jump_Å": 2.7, "through": "2 Ru, 1 Ta", "rough_path's_top_eV": 1.64}, {"from": "2 Ru, 3 Ta", "site_eV": 1.3, "jump_Å": 1.7, "through": "3 Ru, 3 Ta", "top_eV": 1.95}, {"from": "3 Ru, 2 Ta", "site_eV": 1.49, "jump_Å": 1.6, "through": "1 Ru, 2 Ta", "top_eV": 1.43}, {"from": "2 Ru, 3 Ta", "site_eV": 0.85, "jump_Å": 0.9, "saddle": "none on the potential"}, {"from": "2 Ru, 2 Ta", "site_eV": 1.21, "jump_Å": 1.2, "through": "2 Ru, 3 Ta", "top_eV": 1.28}, {"from": "1 Ru, 3 Ta", "site_eV": 1.13, "jump_Å": 2.2, "through": "1 Ru, 2 Ta", "rough_path's_top_eV": 1.36}, {"from": "3 Ta", "site_eV": 0.81, "jump_Å": 1.5, "saddle": "none on the potential"}, {"from": "2 Ta", "site_eV": 1.39, "jump_Å": 3.2, "through": "2 Ru, 1 Ta", "rough_path's_top_eV": 1.73}, {"from": "3 Ru, 2 Ta", "site_eV": 0.85, "jump_Å": 0.9, "saddle": "none on the potential"}, {"from": "3 Ru, 2 Ta", "site_eV": 1.28, "jump_Å": 4.0, "through": "1 Ru, 2 Ta", "top_eV": 2.11}, {"from": "1 Ru, 3 Ta", "site_eV": 1.72, "jump_Å": 0.1, "through": "1 Ru, 3 Ta", "top_eV": 1.72}, {"from": "1 Ru, 3 Ta", "site_eV": 1.58, "jump_Å": 0.1, "saddle": "none on the potential"}, {"from": "1 Ru, 3 Ta", "site_eV": 0.74, "jump_Å": 0.8, "saddle": "none on the potential"}, {"from": "1 Ru, 3 Ta", "site_eV": 1.07, "jump_Å": 0.5, "through": "1 Ru, 3 Ta", "top_eV": 1.11}, {"from": "3 Ta", "site_eV": 1.22, "jump_Å": 0.6, "saddle": "none on the potential"}, {"from": "1 Ru, 3 Ta", "site_eV": 1.01, "jump_Å": 2.7, "through": "1 Ru, 3 Ta", "rough_path's_top_eV": 1.15}, {"from": "1 Ru, 3 Ta", "site_eV": 1.13, "jump_Å": 2.0, "through": "1 Ru, 3 Ta", "rough_path's_top_eV": 1.57}, {"from": "1 Ru, 3 Ta", "site_eV": 1.44, "jump_Å": 0.2, "saddle": "none on the potential"}, {"from": "1 Ru, 3 Ta", "site_eV": 1.38, "jump_Å": 1.9, "through": "1 Ru, 4 Ta", "top_eV": 1.99}, {"from": "1 Ru, 3 Ta", "site_eV": 1.98, "jump_Å": 0.8, "through": "1 Ru, 3 Ta", "top_eV": 2.01}, {"from": "2 Ru, 3 Ta", "site_eV": 2.0, "jump_Å": 1.5, "through": "2 Ru, 3 Ta", "top_eV": 2.16}]}}}, "cell 2": {"search": "On the potential, 220 starts, 100 shakes of the lower sites and 250 rough paths gave sites at 101 places over 1 Å apart, and 59 saddles. No saddles were found to join 10 of the paths that were refined, which count by their highest points. In its further search for the lowest site, 500 starts had the guest in a host atom's place, and that atom in a hole beside it.", "solution_energy_eV": {"r²SCAN": -2.15, "PBEsol": -1.9, "RPBE": -1.48}, "activation_energy_of_permeation_eV": {"PBEsol": 0.31, "RPBE": 0.5}, "activation_energy_of_diffusion_eV": {"r²SCAN": 2.16, "PBEsol": 2.21, "RPBE": 1.98}, "r²SCAN": {"lowest_site": {"neighbours_Å": "Ta 2.22, Ta 2.28, Ta 2.29, Ta 2.29, Ru 2.41", "charge_e": -0.83, "cell's_moment_μB": {"with_the_guest": 0.0, "glass_alone": 0.0}, "wavenumbers_per_cm": "246, 283, 348", "partial_volume_Å³": 6.8, "estimated_change_at_a_relaxed_volume_eV": -0.08, "host's_largest_move_Å": "Ru 1.78", "without_the_guest": "the glass relaxes to another state, at +0.22 eV on the searches' settings", "atoms_near": "Ta 0.11 -1.76 -1.36; Ta 0.76 1.96 -0.88; Ta -0.95 -0.71 1.96; Ta -2.23 0.21 -0.49; Ru 0.83 1.17 1.94; Ru -1.39 2.35 1.17; Ru 1.74 0.04 -2.41; Ru -0.89 0.63 -2.81; Ru 2.57 -1.64 -0.45; Ru -2.00 -2.39 0.05; Ru 0.67 -2.99 0.92; Ru 3.21 0.94 -0.42"}, "highest_saddle": {"neighbours_Å": "Ru 2.10, Ru 2.19, Ru 2.40, Ta 2.45, Ta 2.46, Ru 2.54", "charge_e": -0.78, "cell's_moment_μB": {"with_the_guest": 0.0, "glass_alone": 0.0}, "wavenumbers_per_cm": "173i, 250, 390", "partial_volume_Å³": 10.3, "estimated_change_at_a_relaxed_volume_eV": -0.14, "host's_largest_move_Å": "Ru 0.87", "without_the_guest": "the glass relaxes back", "atoms_near": "Ru -1.48 -1.44 0.41; Ru 0.00 1.61 -1.49; Ru 0.97 0.78 2.05; Ta 1.32 -0.90 -1.85; Ta -1.58 1.80 0.57; Ru 1.60 -1.76 0.88; Ru 2.66 1.02 -0.54; Ru -2.64 0.46 -1.56; Ru -0.83 -0.39 -3.10; Ru -1.60 0.24 2.80"}, "total_energies_over_the_lowest_site's_on_the_searches'_settings_eV": {"an_even_sample_of_the_places": [["2 Ru, 2 Ta", 1.44], ["2 Ru, 2 Ta", 1.54], ["2 Ru, 2 Ta", 1.77], ["4 Ru, 2 Ta", 2.05], ["2 Ru, 2 Ta", 2.23], ["3 Ru, 1 Ta", 2.12], ["2 Ru, 2 Ta", 2.41], ["3 Ru, 1 Ta", 2.43], ["3 Ru, 1 Ta", 2.66], ["2 Ru, 1 Ta", 3.26]], "one_period_of_the_chain": [{"from": "2 Ru, 1 Ta", "site_eV": 2.11, "jump_Å": 2.5, "through": "5 Ru, 3 Ta", "converged_saddle_eV": 2.17}, {"from": "2 Ru, 2 Ta", "site_eV": 1.86, "jump_Å": 2.6, "through": "1 Ru, 3 Ta", "top_eV": 2.31}, {"from": "4 Ta", "site_eV": 1.46, "jump_Å": 2.0, "through": "3 Ru, 3 Ta", "top_eV": 2.18}, {"from": "1 Ru, 2 Ta", "site_eV": 2.04, "jump_Å": 1.3, "saddle": "none on the potential"}, {"from": "2 Ru, 3 Ta", "site_eV": 1.5, "jump_Å": 1.8, "through": "1 Ru, 3 Ta", "top_eV": 1.85}, {"from": "1 Ru, 2 Ta", "site_eV": 1.51, "jump_Å": 0.8, "through": "1 Ru, 2 Ta", "top_eV": 1.54}, {"from": "1 Ru, 2 Ta", "site_eV": 1.57, "jump_Å": 2.0, "through": "1 Ru, 2 Ta", "top_eV": 2.39}, {"from": "1 Ru, 3 Ta", "site_eV": 1.74, "jump_Å": 1.8, "through": "3 Ru, 2 Ta", "top_eV": 2.16}, {"from": "3 Ru, 1 Ta", "site_eV": 2.07, "jump_Å": 2.4, "through": "2 Ru, 1 Ta", "top_eV": 2.06}, {"from": "1 Ru, 3 Ta", "site_eV": 0.95, "jump_Å": 1.4, "through": "1 Ru, 1 Ta", "top_eV": 1.25}, {"from": "1 Ru, 2 Ta", "site_eV": 0.88, "jump_Å": 1.7, "through": "2 Ru, 1 Ta", "top_eV": 1.8}, {"from": "2 Ru, 2 Ta", "site_eV": 1.54, "jump_Å": 2.4, "through": "1 Ru, 2 Ta", "top_eV": 2.06}, {"from": "2 Ru, 3 Ta", "site_eV": 1.38, "jump_Å": 1.7, "through": "2 Ru, 2 Ta", "top_eV": 2.09}, {"from": "2 Ru, 2 Ta", "site_eV": 2.06, "jump_Å": 1.2, "through": "2 Ru, 2 Ta", "top_eV": 2.15}, {"from": "3 Ru, 2 Ta", "site_eV": 2.09, "jump_Å": 1.6, "through": "2 Ru, 2 Ta", "top_eV": 2.13}, {"from": "2 Ru, 3 Ta", "site_eV": 1.35, "jump_Å": 1.4, "through": "3 Ru, 2 Ta", "top_eV": 1.84}, {"from": "3 Ru, 2 Ta", "site_eV": 1.89, "jump_Å": 2.1, "through": "2 Ru, 2 Ta", "top_eV": 2.15}, {"from": "1 Ru, 3 Ta", "site_eV": 1.47, "jump_Å": 1.6, "through": "1 Ru, 2 Ta", "top_eV": 1.66}, {"from": "1 Ru, 2 Ta", "site_eV": 1.31, "jump_Å": 0.1, "through": "1 Ru, 2 Ta", "top_eV": 1.29}, {"from": "2 Ru, 2 Ta", "site_eV": 1.24, "jump_Å": 1.5, "through": "2 Ru, 2 Ta", "top_eV": 2.13}, {"from": "3 Ru, 1 Ta", "site_eV": 2.06, "jump_Å": 0.7, "through": "3 Ru, 2 Ta", "top_eV": 2.24}, {"from": "3 Ru, 1 Ta", "site_eV": 2.21, "jump_Å": 0.1, "through": "2 Ru, 1 Ta", "top_eV": 2.16}]}}}, "cell 3": {"search": "On the potential, 220 starts, 100 shakes of the lower sites and 276 rough paths gave sites at 98 places over 1 Å apart, and 27 saddles. No saddles were found to join 8 of the paths that were refined, which count by their highest points. In its further search for the lowest site, 500 starts had the guest in a host atom's place, and that atom in a hole beside it.", "solution_energy_eV": {"r²SCAN": -2.13, "PBEsol": -1.81, "RPBE": -1.5}, "activation_energy_of_permeation_eV": {"PBEsol": -0.07, "RPBE": 0.16}, "activation_energy_of_diffusion_eV": {"r²SCAN": 1.77, "PBEsol": 1.75, "RPBE": 1.66}, "r²SCAN": {"lowest_site": {"neighbours_Å": "Ta 2.08, Ta 2.10, Ru 2.33, Ru 2.35", "charge_e": -0.8, "cell's_moment_μB": {"with_the_guest": 0.0, "glass_alone": 0.0}, "wavenumbers_per_cm": "152, 292, 429", "partial_volume_Å³": 7.9, "estimated_change_at_a_relaxed_volume_eV": -0.1, "host's_largest_move_Å": "Ta 0.93", "without_the_guest": "the glass relaxes to another state, at +0.07 eV on the searches' settings", "atoms_near": "Ta -1.35 1.41 0.72; Ta -0.48 -1.20 -1.66; Ru 1.44 -1.76 0.49; Ru 1.73 1.15 1.12; Ru -1.37 -2.63 0.60; Ru 1.89 1.67 -1.75; Ta -0.19 -1.59 2.63; Ru -2.80 0.30 -1.44; Ru 0.04 3.14 -0.74; Ru -0.51 1.37 -2.96; Ru 3.12 -0.47 -0.97; Ru -0.43 0.90 3.18"}, "highest_saddle": {"neighbours_Å": "Ru 2.06, Ta 2.07, Ru 2.17, Ta 2.61", "charge_e": -0.78, "cell's_moment_μB": {"with_the_guest": 0.0, "glass_alone": 0.0}, "wavenumbers_per_cm": "171i, 410, 449", "partial_volume_Å³": 9.8, "estimated_change_at_a_relaxed_volume_eV": -0.13, "host's_largest_move_Å": "Ta 0.49", "without_the_guest": "the glass relaxes back", "atoms_near": "Ru 1.09 -1.68 0.47; Ta -1.58 -0.35 1.30; Ru -0.02 1.76 -1.27; Ru 1.95 0.15 -1.53; Ta -1.20 -0.80 -2.18; Ru -0.53 2.57 1.10; Ru -2.57 1.15 -0.62; Ru 0.62 -0.21 2.97; Ru -1.60 -2.63 0.42; Ta 2.21 2.10 1.22"}, "total_energies_over_the_lowest_site's_on_the_searches'_settings_eV": {"an_even_sample_of_the_places": [["1 Ru, 3 Ta", 0.58], ["1 Ru, 2 Ta", 1.57], ["2 Ru, 2 Ta", 2.44], ["2 Ru, 2 Ta", 2.05], ["2 Ru, 2 Ta", 2.37], ["2 Ru, 3 Ta", 2.05], ["3 Ru, 1 Ta", 2.45], ["4 Ru, 1 Ta", 2.72], ["4 Ru, 2 Ta", 2.74], ["4 Ru, 1 Ta", 3.48]], "one_period_of_the_chain": [{"from": "3 Ru, 2 Ta", "site_eV": 0.84, "jump_Å": 2.3, "through": "2 Ru, 2 Ta", "converged_saddle_eV": 1.81}, {"from": "3 Ru, 2 Ta", "site_eV": 1.69, "jump_Å": 2.0, "through": "1 Ru, 2 Ta", "top_eV": 1.86}, {"from": "2 Ru, 3 Ta", "site_eV": 1.47, "jump_Å": 0.8, "through": "2 Ru, 3 Ta", "top_eV": 1.68}, {"from": "2 Ru, 2 Ta", "site_eV": 1.73, "jump_Å": 3.4, "through": "2 Ru, 2 Ta", "top_eV": 1.84}, {"from": "1 Ru, 2 Ta", "site_eV": 0.8, "jump_Å": 0.7, "through": "1 Ru, 2 Ta", "top_eV": 0.84}, {"from": "1 Ru, 2 Ta", "site_eV": 0.87, "jump_Å": 0.1, "through": "1 Ru, 2 Ta", "top_eV": 1.26}, {"from": "1 Ru, 2 Ta", "site_eV": 1.58, "jump_Å": 2.7, "through": "4 Ru, 2 Ta", "rough_path's_top_eV": 1.98}, {"from": "3 Ru, 1 Ta", "site_eV": 1.11, "jump_Å": 1.0, "through": "3 Ru, 1 Ta", "rough_path's_top_eV": 1.5}, {"from": "3 Ru, 1 Ta", "site_eV": 1.52, "jump_Å": 2.8, "through": "2 Ru, 2 Ta", "top_eV": 1.85}, {"from": "2 Ru, 3 Ta", "site_eV": 1.08, "jump_Å": 2.0, "through": "2 Ru, 2 Ta", "rough_path's_top_eV": 1.23}, {"from": "2 Ta", "site_eV": 0.96, "jump_Å": 0.3, "through": "2 Ta", "top_eV": 0.96}, {"from": "2 Ta", "site_eV": 0.7, "jump_Å": 0.2, "through": "1 Ru, 2 Ta", "top_eV": 0.54}, {"from": "1 Ru, 2 Ta", "site_eV": 0.45, "jump_Å": 1.5, "through": "2 Ru, 1 Ta", "top_eV": 0.88}]}}}}, "doubts": ["Some of these results are doubtful; see the notes after them."], "notes_on_the_results": {"doubts": ["In cell 1, some or all of the glass's moves at the lowest site lead, without the guest, to a state 0.10 eV lower in r²SCAN. That energy counts from the lower glass, and the values that rest on it are unsure by as much.", "In cell 1, at the lowest site one of the host's Ru atoms has moved 3.2 Å, to another place. The search can miss lower sites of that sort, and the way to this one wasn't calculated.", "In cell 2, at the lowest site one of the host's Ru atoms has moved 1.8 Å, to another place. The search can miss lower sites of that sort, and the way to this one wasn't calculated."]}, "run_times": ["r²SCAN relaxation of the glass alone, in VASP, 3 runs (100 atoms): 541 to 643 s each on 16 vCPUs (AMD EPYC, Intel Xeon).", "a map of the guest's sites and hops on the learned potential PET-MAD-S 1.6, 3 runs (101 atoms): 3,967 to 6,879 s each on 32 vCPUs (AMD EPYC).", "r²SCAN single points, relaxations and vibrations at the guest's sites, in VASP, 6 runs (101 atoms): 597 to 3,764 s each on 32 vCPUs (AMD EPYC, Intel Xeon).", "final r²SCAN single point without spin, in VASP, 11 runs (100 to 101 atoms): 1,182 to 2,441 s each on 32 vCPUs (AMD EPYC, Intel Xeon).", "final r²SCAN single point with spin, in VASP, 3 runs (100 atoms): 3,068 to 3,513 s each on 32 vCPUs (AMD EPYC, Intel Xeon).", "r²SCAN single points with and without spin, in VASP, 8 runs (100 to 101 atoms): 713 to 1,180 s each on 16 vCPUs (AMD EPYC, Intel Xeon).", "final PBEsol single point without spin, in VASP, 11 runs (100 to 101 atoms): 513 to 652 s each on 32 vCPUs (AMD EPYC, Intel Xeon).", "final RPBE single point without spin, in VASP, 11 runs (100 to 101 atoms): 505 to 1,113 s each on 32 vCPUs (AMD EPYC, Intel Xeon).", "r²SCAN relaxation of the glass with its guest taken out, in VASP, 10 runs (100 atoms): 692 to 3,621 s each on 16 vCPUs (AMD EPYC, Intel Xeon).", "r²SCAN single points, saddles and vibrations along the guest's chains of hops, in VASP, 3 runs (101 atoms): 6,447 to 20,921 s each on 32 vCPUs (AMD EPYC, Intel Xeon).", "the guest in the host's atoms' places, on the learned potential PET-MAD-S 1.6, 3 runs (101 atoms): 699 to 1,579 s each on 32 vCPUs (AMD EPYC).", "r²SCAN single points of the guest's gas or crystal, in VASP (2 atoms): 250 s on 16 vCPUs (Intel Xeon).", "PBEsol single points of the guest's gas or crystal, in VASP (2 atoms): 228 s on 16 vCPUs (AMD EPYC).", "RPBE single points of the guest's gas or crystal, in VASP (2 atoms): 241 s on 16 vCPUs (AMD EPYC)."]}